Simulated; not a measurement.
{"material": "amorphous Si₅₁B₂₇Ge₂₂ oxide", "family": "silicate glasses and oxynitrides", "design": {"base": "Si", "second": "B", "second_percent": 27, "third": "Ge", "third_percent": 22, "fourth": null, "fourth_percent": 0, "nitrogen": 0}, "nominal_atomic_percent": {"B": 9.42, "Ge": 7.68, "O": 65.1, "Si": 17.8}, "method": "One cell of this glass, which learned potentials quenched from the melt and DFT then relaxed. One cell's values scatter about the glass's. Springs kept the hot anions from pairing. So fast a quench leaves more disorder than a real glass has, and the composition may really crystallise or unmix. VASP then calculated the cells in r²SCAN+rVV10 at one k-point, without spin. A cell counts as relaxed if no force is over 0.15 eV/Å. A learned potential proposes how the ions follow a strain or a field, and directions in which it slides are pinned. That can leave one cell's modulus a fifth too high. The moduli are Voigt's averages, an upper bound. Neighbours are counted within 1.32 times the cation's usual distance to its three nearest anions, and their means are over the cations. The mean bond length averages each kind of bond's median. The formation energy is from the elements' crystals and molecules, whose runs had their own cutoff and k-meshes, with no correction. The electrons' responses are plain r²SCAN's. The spectrum is of independent electrons on a finer mesh, with the empty bands raised by HSE06's shift. Tauc's line is fitted where α is 30,000 to 100,000 per cm, and no gap is given where it ends well below the cells' lowest transitions. The index is at 633 nm, from ε∞ in a finite field, with that spectrum's dispersion.", "check_against_measurements": {"summary": "Against measurements on dense films and bulk glasses of oxides and oxynitrides, this method's mean error, and its root-mean-square error in a change, were: density 1% low and 5% (45 cases); Young's modulus 18% low and 21% (29 cases); index 1% high and 3% (34 cases); dielectric constant κ 3% low and 37% (76 cases); Tauc gap 13% low and 23% (31 cases, and 1 with no value). Over amorphous materials of all sorts, they were 1% high and 2% for 50 bond lengths, and 1% high and 13% for 53 coordination numbers. No formation energy or thermal conductivity was compared.", "properties": {"density": {"bar": "met", "least_change_taken_as_resolved": "12%"}, "Young's modulus": {"bar": "missed, with an error in a change of 21% (23% among films), against a bar of 11% and 64% for predicting no change", "least_change_taken_as_resolved": "26%"}, "refractive index": {"bar": "missed, with an error in a change of 4.1% among films, against a bar of 3.5% and 19% for predicting no change", "least_change_taken_as_resolved": "7%"}, "dielectric constant κ": {"bar": "missed, with an error in a change of 37% (45% among films), against a bar of 15% and 90% for predicting no change", "least_change_taken_as_resolved": "57%"}, "Tauc gap": {"bar": "missed, with an error in a change of 23%, against a bar of 9% and 39% for predicting no change", "least_change_taken_as_resolved": "26%"}, "mean bond length": {"bar": "missed, with an error in a change of 2.7% among films, against a bar of 2% and 22% for predicting no change", "least_change_taken_as_resolved": "4%"}, "mean coordination number": {"bar": "missed, with an error in a change of 13% (15% among films), against a bar of 10% and 69% for predicting no change", "least_change_taken_as_resolved": "17%"}}}, "atoms_in_the_cell": {"B": 10, "Ge": 7, "O": 65, "Si": 18}, "density_g_per_cm3": 2.39, "youngs_modulus_gpa": 42.576, "mean_coordination": 3.743, "mean_bond_length_angstrom": 1.596, "formation_energy_ev_per_atom": -2.548, "static_dielectric_constant": 3.958, "refractive_index": 1.483, "tauc_gap_ev": 6.157, "bulk_modulus_gpa": 24.918, "shear_modulus_gpa": 17.518, "electronic_dielectric_constant": 2.174, "hse06_gap_between_levels_at_gamma_ev": 5.442, "failures": [], "structure_from_the_learned_potential": {"cubic_cell_side_angstrom": 11.486, "positions_angstrom": {"B": [[10.742, 4.706, 10.499], [10.239, 6.306, 1.694], [3.175, 7.352, 10.015], [8.247, 10.229, 1.088], [4.751, 8.559, 8.323], [4.476, 4.497, 5.897], [8.456, 8.572, 4.021], [1.178, 6.229, 9.499], [0.809, 6.676, 2.927], [2.864, 10.221, 5.698]], "Ge": [[8.152, 5.316, 0.089], [7.223, 7.797, 1.425], [6.891, 10.763, 3.219], [5.145, 10.912, 7.095], [1.111, 3.021, 11.296], [2.596, 3.147, 4.384], [3.079, 0.755, 0.429]], "O": [[5.607, 1.166, 7.81], [10.465, 7.403, 0.858], [3.39, 4.559, 5.088], [0.747, 0.207, 6.229], [10.11, 7.297, 7.468], [2.383, 9.949, 4.468], [7.622, 11.243, 8.7], [7.701, 7.031, 11.461], [3.142, 1.933, 7.808], [5.325, 8.099, 7.166], [5.072, 3.497, 8.956], [1.048, 7.692, 3.82], [1.35, 2.515, 9.637], [2.262, 9.75, 6.837], [11.357, 9.655, 7.904], [0.382, 5.19, 9.833], [5.479, 3.021, 2.712], [8.294, 8.991, 7.461], [2.178, 4.287, 0.336], [1.255, 2.713, 5.421], [0.49, 9.351, 0.036], [5.224, 3.264, 0.11], [8.044, 9.872, 4.238], [6.88, 4.86, 1.382], [1.87, 6.247, 2.152], [5.685, 7.356, 2.113], [4.891, 3.255, 6.349], [9.319, 5.361, 1.478], [3.702, 7.821, 3.82], [9.099, 7.956, 5.074], [6.681, 10.727, 6.346], [8.015, 11.288, 1.937], [5.134, 5.596, 6.311], [2.542, 6.18, 9.684], [10.952, 3.588, 11.314], [4.729, 9.951, 8.487], [4.179, 5.028, 1.802], [2.015, 3.739, 2.874], [4.274, 0.865, 1.684], [4.249, 7.747, 9.258], [11.064, 6.15, 2.787], [10.082, 8.528, 9.917], [3.62, 1.766, 4.111], [5.503, 9.679, 3.268], [6.057, 0.722, 3.721], [2.815, 10.594, 0.018], [10.161, 1.819, 5.29], [8.134, 2.085, 7.506], [7.529, 6.649, 6.735], [2.765, 8.041, 11.112], [10.875, 1.962, 7.514], [1.571, 1.602, 0.781], [1.61, 0.016, 8.732], [9.539, 5.256, 10.371], [6.093, 7.521, 4.747], [2.25, 9.117, 2.006], [9.481, 9.911, 0.607], [9.242, 11.377, 6.696], [7.105, 4.611, 10.264], [7.124, 9.462, 0.868], [0.755, 7.402, 8.929], [3.546, 1.24, 10.274], [8.331, 7.907, 2.828], [4.008, 10.999, 5.81], [6.921, 2.01, 9.949]], "Si": [[0.171, 1.724, 6.045], [5.491, 4.104, 1.5], [8.016, 10.523, 7.268], [2.052, 9.249, 0.422], [5.247, 8.094, 3.481], [2.369, 1.385, 9.15], [9.473, 1.498, 6.766], [6.009, 6.936, 6.249], [2.334, 8.633, 3.523], [10.905, 8.217, 8.559], [8.788, 7.676, 6.63], [4.851, 1.575, 3.041], [4.616, 2.558, 7.754], [7.175, 1.293, 8.566], [6.083, 3.408, 10.244], [10.465, 8.762, 11.482], [1.054, 10.651, 7.464], [2.576, 4.839, 1.797]]}}, "structure_relaxed_by_dft": {"cubic_cell_side_angstrom": 11.453, "positions_angstrom": {"B": [[10.699, 4.631, 10.484], [10.173, 6.355, 1.695], [3.17, 7.296, 10.014], [8.223, 10.245, 1.033], [4.732, 8.541, 8.317], [4.461, 4.497, 5.847], [8.457, 8.578, 3.988], [1.179, 6.159, 9.49], [0.767, 6.679, 2.989], [2.871, 10.214, 5.665]], "Ge": [[8.102, 5.303, 0.076], [7.196, 7.828, 1.375], [6.908, 10.775, 3.226], [5.143, 10.888, 7.073], [1.128, 2.978, 11.274], [2.584, 3.118, 4.362], [3.136, 0.713, 0.425]], "O": [[5.598, 1.169, 7.774], [10.427, 7.436, 0.846], [3.38, 4.546, 5.027], [0.756, 0.193, 6.219], [10.097, 7.229, 7.419], [2.379, 9.962, 4.434], [7.575, 11.196, 8.697], [7.659, 7.018, 11.393], [3.13, 1.874, 7.759], [5.307, 8.081, 7.158], [5.003, 3.477, 8.929], [1.067, 7.649, 3.922], [1.388, 2.49, 9.613], [2.289, 9.711, 6.804], [11.341, 9.577, 7.855], [0.382, 5.122, 9.833], [5.424, 3.043, 2.726], [8.299, 8.949, 7.432], [2.153, 4.286, 0.336], [1.268, 2.7, 5.429], [0.504, 9.345, 11.4], [5.147, 3.272, 0.119], [8.065, 9.883, 4.231], [6.847, 4.839, 1.376], [1.799, 6.213, 2.193], [5.674, 7.364, 2.087], [4.866, 3.254, 6.316], [9.271, 5.395, 1.467], [3.698, 7.837, 3.789], [9.076, 7.926, 5.036], [6.682, 10.683, 6.327], [7.992, 11.286, 1.911], [5.109, 5.603, 6.251], [2.546, 6.12, 9.667], [10.915, 3.508, 11.293], [4.712, 9.938, 8.468], [4.138, 5.054, 1.811], [1.995, 3.693, 2.848], [4.34, 0.836, 1.676], [4.227, 7.735, 9.258], [10.956, 6.247, 2.824], [10.032, 8.487, 9.854], [3.602, 1.73, 4.093], [5.518, 9.692, 3.233], [6.08, 0.764, 3.75], [2.886, 10.504, 0.06], [10.129, 1.807, 5.298], [8.116, 2.08, 7.517], [7.506, 6.617, 6.702], [2.748, 7.951, 11.13], [10.873, 1.957, 7.521], [1.628, 1.563, 0.783], [1.607, 11.424, 8.721], [9.493, 5.181, 10.341], [6.084, 7.551, 4.731], [2.112, 9.057, 2.014], [9.465, 9.938, 0.554], [9.244, 11.342, 6.736], [7.027, 4.618, 10.223], [7.103, 9.477, 0.777], [0.75, 7.334, 8.926], [3.579, 1.177, 10.221], [8.318, 7.947, 2.772], [4.014, 10.995, 5.781], [6.86, 2.007, 9.945]], "Si": [[0.177, 1.709, 6.037], [5.439, 4.116, 1.506], [8.006, 10.48, 7.267], [2.04, 9.195, 0.42], [5.243, 8.11, 3.456], [2.381, 1.336, 9.12], [9.462, 1.501, 6.784], [5.99, 6.936, 6.222], [2.308, 8.619, 3.534], [10.878, 8.151, 8.518], [8.773, 7.631, 6.592], [4.855, 1.572, 3.046], [4.585, 2.544, 7.71], [7.146, 1.288, 8.569], [6.012, 3.406, 10.219], [10.434, 8.772, 11.407], [1.065, 10.586, 7.436], [2.537, 4.834, 1.804]]}}, "run_times": ["melt and quench on the learned potential PET-MAD-S 1.6 (with VASP's single points, to correct its pressure), 6 runs (98 to 103 atoms): 5,834 to 8,604 s each on 4 vCPUs (AMD EPYC).", "r²SCAN+rVV10 relaxation in VASP, 6 runs (98 to 103 atoms): 591 to 3,650 s each on 16 vCPUs (AMD EPYC, Intel Xeon).", "r²SCAN response to a field in VASP, 4 runs (98 to 103 atoms): 833 to 1,812 s each on 16 vCPUs (AMD EPYC, Intel Xeon).", "r²SCAN response to a field in VASP (again, by damped steps, as the Born charges had missed their sum rule), 4 runs (98 to 103 atoms): 1,583 to 3,545 s each on 16 vCPUs (AMD EPYC, Intel Xeon).", "r²SCAN+rVV10 force constants in VASP, 4 runs (98 to 103 atoms): 649 to 1,206 s each on 16 vCPUs (AMD EPYC, Intel Xeon).", "r²SCAN+rVV10 elastic constants in VASP, 6 runs (98 to 103 atoms): 1,081 to 2,556 s each on 16 vCPUs (AMD EPYC).", "HSE06 levels in VASP, 4 runs (98 to 103 atoms): 126 to 302 s each on 16 vCPUs (AMD EPYC, Intel Xeon).", "r²SCAN optical spectrum in VASP, 4 runs (98 to 103 atoms): 419 to 775 s each on 16 vCPUs (AMD EPYC, Intel Xeon)."]}